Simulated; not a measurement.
{"formula": "Sb2O5", "space_group": "Pbam", "property": "spin–orbit splittings at the band edges", "method": {"name": "r²SCAN with spin–orbit coupling", "program": "dft", "known_error": "In our tests on 11 semiconductors with no atom heavier than tellurium, r²SCAN's split-off energies were typically 5% under the measured ones (in Carrier and Wei, arXiv:cond-mat/0403409), while its gaps are usually too narrow, and its spin splittings have had only one test against measurement (Sakano et al., arXiv:1205.3005)."}, "notes": ["The bands, and so the gap, were made self-consistent with spin–orbit coupling, with no atom moved.", "The crystal has an inversion, which with time reversal keeps every level twofold, so no band's spins are split.", "Coordinates of k are in the reciprocal axes of the conventional cell."], "caution": "The crystal's structure or ground state is in some doubt; see the notes after the results.", "structure": {"cell": {"a": 6.24, "b": 7.29, "c": 3.745}, "sites": [["Sb", "4g", 0.226, 0.3838, 0], ["O", "2a", 0, 0, 0], ["O", "4g", 0.107, 0.6432, 0], ["O", "4h", 0.1951, 0.3459, 0.5]], "relaxed_in": "r²SCAN", "starting_structure": "a calculated one from the Alexandria database"}, "values": {"r²SCAN_gap_without_the_coupling_eV": 0.14, "r²SCAN_gap_with_the_coupling_eV": 0.15, "valence_top_at": "zone-boundary point k = (0, 0, 0.5)", "conduction_bottom_at": "Γ", "valence_spin_splitting_meV": 0, "valence_spin_splitting_coefficient_α_eV_Å": 0, "conduction_spin_splitting_meV": 0, "conduction_spin_splitting_coefficient_α_eV_Å": 0}, "measured": ["Measured on Sb2O5 (phase not stated): band gap 3.0 eV (anodic passive film on the metal)."], "ground_state": {"method": "r²SCAN", "program": "dft", "energy_above_hull_meV_per_atom": 65, "magnetic_order": "none"}, "notes_on_the_results": {"notes": ["Without the coupling, neither edge is a threefold level that lies clear of the other bands, so no split-off energy is given.", "The remaining notes are on the crystal's structure and ground state.", "The crystal lies 65 meV per atom above another structure of this formula, a measured one (COD 9011205) in space group C2/c.", "In r²SCAN, a gap as narrow as this crystal's is often half the real one, or less."]}, "run_times": {"this_property": ["r²SCAN+SOC single point with band energies (14 atoms, 90 k-points, with a search for the band edges over many further k-points): 13 s on 16 vCPUs (Intel Xeon)."]}}